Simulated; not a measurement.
{"formula": "V3CSb", "space_group": "Cmcm", "property": "magnetic ground state among collinear orders", "method": {"name": "r²SCAN", "program": "dft", "known_error": "On metals of V to Ni other than oxides and halides in our tests, it told rightly whether a magnet has a net moment or is an antiferromagnet in 82 of 96, made strong magnets' net moments 14% too large on average, and gave moments to 13 of 22 that have no magnetic order. Its competing phases and elements may have used any of our builds. Put on one zero, their energies agreed within 0.13 meV per atom in nine of ten, but about one magnetic run in fifty ended in another state."}, "notes": ["The moments are spins alone, and a site's is that within a sphere whose radius is about 0.4 of its atom's shortest bond.", "A label such as V1 counts that element's sites, in the structure's order.", "The values with spin–orbit coupling rest on a further run, with no atom moved and the spins started along c. All the others leave it out.", "Plain r²SCAN's moments in the antiferromagnetic metals that we tested were about right where the measured ones are large, but 1 to 2 μB too high where those are about 2 μB or less. Plain r²SCAN also gives moments, small or large, to many metals that have no magnetic order."], "caution": "Some of these results are doubtful; see the notes after them.", "structure": {"cell": {"a": 3.121, "b": 11.067, "c": 7.948}, "sites": [["V", "4c", 0, 0.0292, 0.25], ["V", "8f", 0, 0.3866, 0.0493], ["C", "4a", 0, 0, 0], ["Sb", "4c", 0, 0.7387, 0.25]], "relaxed_in": "r²SCAN", "starting_structure": "a calculated one from the Alexandria database"}, "values": {"magnetic_order": "antiferromagnetic", "kind_of_order_is_decided_in_this_method": true, "net_moment_μB_per_formula_unit": 0.0, "site_moments_μB": {"V1": [0.72, -0.72], "V2": [0.73, -0.73], "Sb": [0.05, -0.05]}, "with_spin_orbit": {"sizes_of_spin_moments_μB": {"V": 0.73}}, "without_it_on_the_same_k_points": {"sizes_of_spin_moments_μB": {"V": 0.73}}, "list_of_orders": [{"order": "the ground state's order (spins opposed in all of the V2–V2 pairs at 2.63 Å and all of the V1–V2 pairs at 2.73 Å)", "energy_meV_per_magnetic_atom": -17.7}, {"order": "spins opposed in all of the V2–V2 pairs at 2.63 Å (0.5 μB on only 2/3 of the V)", "energy_meV_per_magnetic_atom": -1.2}, {"order": "spins opposed in none of the V2–V2 pairs at 2.63 Å and all of the V1–V2 pairs at 2.73 Å (0.4 μB on V)", "energy_meV_per_magnetic_atom": -0.3}, {"order": "parallel spins (0.5 μB on only 1/3 of the V)", "energy_meV_per_magnetic_atom": 0}]}, "ground_state": {"method": "r²SCAN", "program": "dft", "energy_above_hull_meV_per_atom": 92}, "notes_on_the_results": {"notes": ["By their coarse meshes of k-points, the list's energies can be several meV off.", "Spins are opposed in all of the V2–V2 pairs at 2.63 Å and in all of the V1–V2 pairs at 2.73 Å. Only some starts reach its moments, and DFT often gives such a metal moments that the real one lacks, so this one's may not be real.", "This is the lowest state found from 19 collinear starts. The list's distances and energies, per V, are from rougher runs with fewer k-points, on one structure close to the final one. With the two compared states relaxed and with the full k-points, this state lies 9.0 meV per V below the state without moments."]}}